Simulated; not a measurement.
{"title": "A matched pair for the selective deposition of Mo: MoO₂Cl₂, with Si(nPr)(OMe)₃ as the inhibitor, on Mo(110) and on ZrO₂", "precursor": "MoO₂Cl₂ [dichlorodioxomolybdenum]", "inhibitor": "Si(nPr)(OMe)₃ [trimethoxy(propyl)silane]", "co-reactant": "H₂ [hydrogen]", "series": ["Selective deposition: MoO₂Cl₂ [dichlorodioxomolybdenum], after each inhibitor, on two surfaces. The first is bare Mo(110), and the second is hydroxylated monoclinic ZrO₂(-111), with 4.5 bridging OH per nm²", "Selective deposition: MoO₂Cl₂ [dichlorodioxomolybdenum], after Si(nPr)(OMe)₃ [trimethoxy(propyl)silane], on two surfaces. The first is bare Mo(110), and the second is each member in turn"], "method": "Plane-wave PAW DFT, on periodic slabs. Learned potentials quenched any glass and proposed the poses and paths, and r²SCAN+rVV10 refined the lowest, so it gives the structures, bond lengths and charges. The other functionals' energies are single points on those structures, with hybrids only where the slab has a gap. A lower pose or path may exist, and only a few sorts of first reaction were searched. On a layer those were up to three sorts at what is left of the surface, and one attack on the inhibitor.", "known_errors": "Such calculations failed our test of whether they predict a measured selectivity. A kinetic rule, which we fixed beforehand, turned their energies into a call of growth on one surface, on the other, or with no selectivity. It was right for 22 of 50 published cases (44%), where always saying “no selectivity” is right for 25. Of the 25 selective cases it got 6 and had 3 backwards, and it called 9 of the other 25 selective. Where all the functionals agreed it was right for 19 of 38. On 24 further cases it got 11, as does that same guess. This tests the slabs, the energies and that rule together, and says nothing of any one energy's accuracy. The simpler comparisons of rates that are given here weren't tested themselves, and neither they nor the methods' agreement should be read as a forecast of whether or where a film grows. Each surface is one small, ideal patch, which is taken to stay as it is. A rate is that of the most reactive site that was found, however scarce, so a face with few such sites can seem as reactive as one with many. Steps, grain boundaries, dirt, later reactions, the precursor's decomposition in the gas and the growth of nuclei are left out, so a ratio of first steps' rates isn't a film's selectivity. This method's transition states missed our check against measurements: r²SCAN+rVV10 put 18 of 19, mostly of small molecules on silicon and metals, lower against the gas than experiments do, and was off by 0.38 eV on average (76% of their mean size, or 3.7 decades in a rate at 250 °C), and rev-vdW-DF2 by 0.30 eV (59%). A second check judged r²SCAN+rVV10's mean errors by pass marks that we fixed beforehand. Its measurements are mostly of small molecules, and its desorptions mostly of weakly bound ones, near 200 K. The 55 free-energy barriers to desorption from metals were 22% off, mostly too high, which passes, but is no better than guessing one value for all (rev-vdW-DF2 was 30% off, mostly too low, and misses). Without Au and Ag r²SCAN+rVV10's error is 32%, which would miss. The 31 on bare oxides and graphite were 18% off, which passes (rev-vdW-DF2 was 29% off, and misses). The 20 prefactors of desorption were 1.5 decades off, mostly too high, which only just passes, but is no better than guessing one value for all. The 16 free-energy barriers to a first reaction on metals were 26% off, mostly too low, which misses (rev-vdW-DF2 was 26% off, mostly too low, and misses). The 14 free-energy barriers to a layer's decomposition on metals were 51% off, mostly too high, which misses, and is no better than guessing one value for all (rev-vdW-DF2 was 50% off, and misses). The worst was four times too high, in a perfect layer that left its fragments no free site, and 3 more layers gave no value. The 10 chances that a precursor reacts at a collision were 4.2 decades off, too high in 8, which misses, and is no better than guessing one value for all (rev-vdW-DF2 was 4.0 decades off, too high in 8, and misses). About half of those references are our estimates from the dose that saturates a face, whereas the calculation is for its best site. The 12 chances that H₂ or CH₄ reacts at a collision with a metal were 1.6 decades off, too high in 12, which passes (rev-vdW-DF2 was 1.0 decades off, too high in 10, and passes). The 43 full layers' densities were 27% off, which misses. On metals the outcome was right for 42 of 43 molecules that react on heating, and 18 of 27 that leave whole, which misses. Another 5 of its slowest cases hadn't ended. No rate was checked for a precursor of Mo, Ru or Hf, on a native oxide, or for any precursor on a layer.", "definitions": "Energies are electronic ones, in eV, with no zero-point term. A binding energy, a top and a reaction energy count from the surface and the molecule apart, and are negative where they lie lower. A reaction's top is its highest saddle, or what stands in for one, and its products may lie higher still. Its barrier is that top above the whole molecule's bound state, as it's given. No barrier was searched between that state and the gas or a path's start, so the desorption barrier is taken as the binding's size. A reaction's values are those of the site where its path was followed, and its product may lie lower at another. A table of the fastest reaction's rates takes each method's own fastest at each temperature. But on a layer each reaction's way in from the gas was followed too, and gives the top where it's the harder step. A layer's loss counts from the intact layer, with any co-reactant apart. It's that of one of the better-held molecules, so a weaker one may go sooner, and the last ones later. A method that has no value for it is given r²SCAN+rVV10's in the fates. Those and the uptakes are a freshly dosed layer's, before any co-reactant. A star marks what is bound to the surface, and ·H a molecule or ligand that has taken up a hydrogen.", "rates": {"about": "Rates are by transition-state theory, from each named method's energies on r²SCAN+rVV10's structures, with a value for each temperature. The spread is the range of the methods' logarithms. rev-vdW-DF2 and optB88-vdW are close kin, so their agreement shows little. Gases are ideal, with their translation, rigid rotation, symmetry number and spin. Calculated vibrations are r²SCAN+rVV10's harmonic ones, of the whole molecule and of the surface's light atoms that it engages. A small imaginary one counts as real, and any under 50 cm⁻¹ is raised to that. Vibrations from the clean face are r²SCAN+rVV10's harmonic ones for the same sort of state without the inhibitor, so they leave out any entropy that crowding takes. Estimated vibrations come from a rule of ours, which turns a gas's rigid motions into soft vibrations and is fitted to calculated ones, so their prefactors are only typical ones. On 919 calculated states, most of them outside that fit, it misses the free energy's thermal part by 12% on average (about 13-fold in a rate at 280 °C), and by far more with bulky ligands, so it's shifted to match a like calculated state where there is one. Every site is taken to cover 0.2 nm², to match the calculated one, to ignore its neighbours and to trap each molecule that strikes it while it's empty. Desorption follows from that by detailed balance. “At once” marks a constant over kT/h, about 10¹³ s⁻¹, where this theory fails and no spread is given. A reaction's rate is how fast an unreacted site is converted for good, if that were its only reaction. A product can fall back until its by-product leaves, or until a further step uses it up, which is assumed to take a second. Only the time that a site spends unreacted is counted, so a rate can exceed that step's. A reaction with no barrier, whose product lies below the bound molecule, is taken straight from the gas, with no wait as that molecule, so its rate is an upper limit. A layer's group that leaves as a molecule counts as lost only once it's in the gas. An H atom that splits off an arriving molecule on a metal is assumed not to return. The rate includes the wait for a molecule, so it can't exceed the collisions, and methods that all reach that limit may still differ on the barrier. Tunnelling, other conformers and a weakly bound molecule's free gliding are left out, so the spread isn't the whole error. These are single steps on an ideal face, and not rates of growth.", "celsius": [250, 400, 550], "pressures_Pa": {"precursor": 10, "inhibitor": 100, "co-reactant": 100}}, "surfaces": {"Mo(110)": {"is": "bare Mo(110)", "work_function_eV": {"r²SCAN+rVV10": 4.74}}, "ZrO₂": {"is": "hydroxylated monoclinic ZrO₂(-111), with 4.5 bridging OH per nm²", "note": "Every OH bridges two Zr, whereas half of those on the like face of HfO₂ are terminal, so the two differ in their sites as well as their cation.", "slab's_band_edges_from_the_vacuum_eV": {"r²SCAN+rVV10": {"highest_filled": -6.52, "lowest_empty": -2.09}, "HSE06-D3(BJ)": {"highest_filled": -7.22, "lowest_empty": -1.67}}}}, "precursor_on_the_clean_surfaces": {"Mo(110)": {"cell": "1.12 nm², 64 atoms before the gas, 3×3 k-points and 540 eV", "doubts": ["Some of these results are doubtful; see the notes after them."], "whole_molecule": {"held_by": "4 bonds between its Mo and the face's Mo, 4 bonds between its O and the face's Mo and 5 bonds between its Cl and the face's Mo", "shortest_distances_Å": {"its Mo to the face's Mo": 2.39, "its O to the face's Mo": 1.91, "its Cl to the face's Mo": 2.51}, "its_most_stretched_bond": "Mo–Cl, by 27%", "bader_charge_of_the_bound_molecule_e": -2.42, "binding_energy_eV": {"r²SCAN+rVV10": -5.06, "rev-vdW-DF2": -4.54, "optB88-vdW": -4.52, "spread": "0.54 eV (11%)"}, "vibrations": "calculated", "desorption": {"log10_prefactor_per_second_at_400_C": 17.6, "log10_rate_constant_per_second": {"r²SCAN+rVV10": [-30.1, -19.5, -12.7], "rev-vdW-DF2": [-25.1, -15.5, -9.5], "optB88-vdW": [-24.9, -15.4, -9.4], "spread": [5.2, 4.1, 3.3]}}}, "fastest_reaction_by_r²SCAN+rVV10_at_400_C": {"equation": "MoO₂Cl₂ → MoO₂Cl* + Cl*", "doubts": ["Some of these results are doubtful; see the notes after them."], "sort": "scission of its Mo–Cl bond", "bader_charge_of_the_gas's_atoms_at_its_end_e": -2.71, "vibrations": "calculated", "notes_on_the_results": {"doubts": ["No barrier was found on the path to its product, so its rate is an upper limit.", "Its reaction energy is that of a lower form of the product, to which no way was calculated."]}}, "other_reactions": [{"equation": "MoO₂Cl₂ → MoOCl* + O* + Cl*, in which further bonds part too", "doubts": ["Some of these results are doubtful; see the notes after them."], "notes_on_the_results": {"doubts": ["Another proposed path, which might be lower, came to nothing in DFT.", "One of its bonds parts where no saddle was located, so its saddle is that of another stage.", "Bonds other than its own changed too, and the energies include that."]}}], "notes_on_the_results": {"doubts": ["The bound molecule has a bond far longer than in the gas (Mo–Cl, by 27%), so it's only loosely called whole.", "The single point of the bound molecule has a force of 0.18 eV/Å, where the run that made its structure had 0.02. That run had no spin, and the single point has moments."]}}, "ZrO₂": {"cell": "1.33 nm², 126 atoms before the gas, 1×1 k-points and 540 eV", "doubts": ["Some of these results are doubtful; see the notes after them."], "whole_molecule": {"held_by": "2 bonds between its Mo and the face's O, 1 bond between its O and the face's Zr, 1 bond between its Cl and the face's Zr, 1 hydrogen bond between its O and the face's H and 1 hydrogen bond between its Cl and the face's H", "shortest_distances_Å": {"its Mo to the face's O": 2.0, "its O to the face's Zr": 2.25, "its Cl to the face's Zr": 2.89}, "its_most_stretched_bond": "Mo–Cl, by 14%", "bader_charge_of_the_bound_molecule_e": -0.31, "binding_energy_eV": {"r²SCAN+rVV10": -2.68, "rev-vdW-DF2": -2.22, "optB88-vdW": -2.38, "HSE06-D3(BJ)": -2.89, "ωB97M-V": -2.69, "spread": "0.67 eV (25%)"}, "vibrations": "calculated", "desorption": {"log10_prefactor_per_second_at_400_C": 17.7, "log10_rate_constant_per_second": {"r²SCAN+rVV10": [-6.8, -1.3, 2.1], "rev-vdW-DF2": [-2.5, 2.1, 4.9], "optB88-vdW": [-4.0, 0.9, 3.9], "HSE06-D3(BJ)": [-8.9, -2.9, 0.8], "ωB97M-V": [-6.9, -1.4, 2.1], "spread": [6.4, 5.0, 4.1]}}}, "fastest_reaction_by_r²SCAN+rVV10_at_400_C": {"equation": "O–H* + MoO₂Cl₂ → O–MoO₂Cl* + HCl", "doubts": ["Some of these results are doubtful; see the notes after them."], "sort": "exchange of its Cl with the face's O–H", "lengths_at_its_top_Å": {"O–H, parting": 0.98, "H–Cl, forming": 2.21, "Mo–O, forming": 2.03}, "reaction_energy_with_the_by_product_in_the_gas_eV": {"r²SCAN+rVV10": -1.97, "rev-vdW-DF2": -1.67, "optB88-vdW": -1.77, "HSE06-D3(BJ)": -2.13, "ωB97M-V": -1.94, "spread": "0.46 eV (23%)"}, "desorption_barrier_of_the_by_product_eV": {"r²SCAN+rVV10": 0.67, "rev-vdW-DF2": 0.58, "optB88-vdW": 0.64, "HSE06-D3(BJ)": 0.68, "ωB97M-V": 0.59, "spread": "0.10 eV (15%)"}, "vibrations": "calculated", "log10_prefactor_per_second_at_400_C": 12.3, "notes_on_the_results": {"doubts": ["One of its bonds parts where no saddle was located, so its saddle is that of another stage."]}}, "other_reactions": [{"equation": "MoO₂Cl₂ → MoO₂Cl* + Cl*", "notes_on_the_results": {"doubts": ["At 400 °C its product mostly falls back."]}}, {"equation": "O–H* + MoO₂Cl₂ → O–MoOCl₂(OH)*", "notes_on_the_results": {"doubts": ["At 400 °C its product mostly falls back."]}}], "notes_on_the_results": {"doubts": ["The face has rearranged under the bound molecule, in that 1 of its Zr–O bonds parted. The binding includes that, and no barrier to it was searched for."]}}}, "inhibitor_on_the_clean_surfaces": {"Mo(110)": {"cell": "1.12 nm², 64 atoms before the gas, 3×3 k-points and 540 eV", "doubts": ["Some of these results are doubtful; see the notes after them."], "whole_molecule": {"held_by": "2 bonds between its Si and the face's Mo and 4 bonds between its O and the face's Mo", "shortest_distances_Å": {"its Si to the face's Mo": 2.6, "its O to the face's Mo": 2.15}, "its_most_stretched_bond": "Si–O, by 22%", "bader_charge_of_the_bound_molecule_e": -0.93, "binding_energy_eV": {"r²SCAN+rVV10": -2.03, "rev-vdW-DF2": -1.76, "optB88-vdW": -1.78, "spread": "0.27 eV (13%)"}, "vibrations": "calculated", "desorption": {"log10_prefactor_per_second_at_400_C": 21.2, "log10_rate_constant_per_second": {"r²SCAN+rVV10": [2.4, 6.6, 9.3], "rev-vdW-DF2": [5.0, 8.6, 10.9], "optB88-vdW": [4.8, 8.5, 10.8], "spread": [2.6, 2.0, 1.6]}}}, "fastest_reaction_by_r²SCAN+rVV10_at_400_C": {"equation": "Si(nPr)(OMe)₃ → SiC₅H₁₃O₂* + CH₂O* + H*, in which further bonds part too", "doubts": ["Some of these results are doubtful; see the notes after them."], "sort": "scission of one of its C–H bonds", "lengths_at_its_top_Å": {"C–H, parting": 1.49}, "bader_charge_of_the_gas's_atoms_at_its_end_e": -1.97, "reaction_energy_eV": {"r²SCAN+rVV10": -3.41, "rev-vdW-DF2": -3.03, "optB88-vdW": -2.95, "spread": "0.46 eV (13%)"}, "vibrations": "calculated and estimated", "log10_prefactor_per_second_at_400_C": 13.3, "notes_on_the_results": {"doubts": ["Bonds other than its own changed too, and the energies include that.", "Its reaction energy is that of a lower form of the product, to which no way was calculated."]}}, "other_reactions": [{"equation": "Si(nPr)(OMe)₃ → Si(nPr)(OMe)₂* + OMe*", "doubts": ["Some of these results are doubtful; see the notes after them."], "r²SCAN+rVV10": {"reaction_energy_eV": -3.01}, "notes_on_the_results": {"doubts": ["Another proposed path, which might be lower, came to nothing in DFT.", "Its reaction energy is that of a lower form of the product, to which no way was calculated."]}}], "notes_on_the_results": {"doubts": ["The bound molecule has a bond far longer than in the gas (Si–O, by 22%), so it's only loosely called whole."]}}, "ZrO₂": {"cell": "1.33 nm², 126 atoms before the gas, 1×1 k-points and 540 eV", "doubts": ["Some of these results are doubtful; see the notes after them."], "whole_molecule": {"held_by": "2 bonds between its O and the face's Zr, 2 bonds between its Si and the face's O and 1 hydrogen bond between its O and the face's H", "shortest_distances_Å": {"its O to the face's Zr": 2.2, "its Si to the face's O": 1.84, "its O to the face's H": 1.5}, "its_most_stretched_bond": "Si–O, by 11%", "bader_charge_of_the_bound_molecule_e": 0.14, "binding_energy_eV": {"r²SCAN+rVV10": -2.24, "rev-vdW-DF2": -1.83, "optB88-vdW": -2.02, "HSE06-D3(BJ)": -2.48, "ωB97M-V": -2.33, "spread": "0.65 eV (29%)"}, "vibrations": "calculated", "desorption": {"log10_prefactor_per_second_at_400_C": 23.4, "log10_rate_constant_per_second": {"r²SCAN+rVV10": [2.8, 7.4, 10.3], "rev-vdW-DF2": [6.8, 10.5, 12.9], "optB88-vdW": [5.0, 9.1, 11.7], "HSE06-D3(BJ)": [0.5, 5.7, 8.9], "ωB97M-V": [1.9, 6.7, 9.8], "spread": [6.3, 4.8, 4.0]}}}, "fastest_reaction_by_r²SCAN+rVV10_at_400_C": {"equation": "O–H* + Si(nPr)(OMe)₃ → O–Si(nPr)(OMe)₂* + MeOH", "sort": "exchange of its OMe with the face's O–H", "lengths_at_its_top_Å": {"O–H, parting": 1.53, "Si–O, parting": 2.52, "H–O, forming": 1.01, "Si–O, forming": 1.79}, "reaction_energy_with_the_by_product_in_the_gas_eV": {"r²SCAN+rVV10": -1.12, "rev-vdW-DF2": -0.9, "optB88-vdW": -1.05, "HSE06-D3(BJ)": -1.39, "ωB97M-V": -1.19, "spread": "0.49 eV (44%)"}, "the_same_with_the_product_settled_to_a_lower_form_which_the_rates_do_not_use_eV": {"r²SCAN+rVV10": -1.74, "rev-vdW-DF2": -1.49, "optB88-vdW": -1.65, "HSE06-D3(BJ)": -2.06, "ωB97M-V": -1.89, "spread": "0.57 eV (33%)"}, "vibrations": "calculated", "log10_prefactor_per_second_at_400_C": 13.2}, "other_reactions": [{"equation": "Si(nPr)(OMe)₃ → Si(nPr)(OMe)₂* + OMe*, with one of the face's OH pulled off it and onto the Si", "r²SCAN+rVV10": {"reaction_energy_eV": -1.87}, "notes_on_the_results": {"doubts": ["At 400 °C its product mostly falls back."]}}], "notes_on_the_results": {"doubts": ["The face has rearranged under the bound molecule, in that 1 of its Zr–O bonds parted. The binding includes that, and no barrier to it was searched for."]}}}, "inhibitor_layers": {"Mo(110)": {"form": "a layer of SiC₅H₁₃O₂ and CH₂O from Si(nPr)(OMe)₃, held by Si–Mo and O–Mo bonds (Si(nPr)(OMe)₃ → SiC₅H₁₃O₂* + CH₂O* + ½ H₂)", "doubts": ["Some of these results are doubtful; see the notes after them."], "molecules_in_the_cell": 3, "molecules_per_nm2": 2.0, "height_Å": 6.0, "bonds_to_the_face_of_its_largest_fragment": {"Si–Mo": {"for_each_molecule": 1.0, "mean_Å": 2.5}, "O–Mo": {"for_each_molecule": 1.7, "mean_Å": 2.25}}, "share_of_the_face_hidden_from_above": 0.97, "widest_opening_from_above_Å": 0.8, "widest_opening_with_one_missing_Å": 4.0, "energy_of_adding_the_first_eV": {"r²SCAN+rVV10": -2.9, "rev-vdW-DF2": -2.66, "optB88-vdW": -2.62, "spread": "0.28 eV (10%)"}, "loss_by_heat": {"equation": "C₅H₁₃O₂Si* → C₃H₇* + C₂H₆O₂Si*", "doubts": ["Some of these results are doubtful; see the notes after them."], "reaction_energy_eV": {"r²SCAN+rVV10": 0.28, "rev-vdW-DF2": 0.32, "optB88-vdW": 0.47, "spread": "0.19 eV (68%)"}, "vibrations": "calculated and estimated", "log10_rate_of_crossing_its_top_per_molecule_per_second": {"r²SCAN+rVV10": [5.1, 6.9, 8.1], "rev-vdW-DF2": [5.3, 7.1, 8.2], "optB88-vdW": [4.3, 6.2, 7.5], "spread": [1.0, 0.9, 0.7]}, "notes_on_the_results": {"doubts": ["By r²SCAN+rVV10 at 400 °C its product mostly falls back, so its rate of crossing is an upper limit on its decomposing by this path.", "A stretch of its way has no located saddle, and a higher one may lie there.", "In C₅H₁₃O₂Si* → C₃H₇* + C₂H₆O₂Si* nothing was followed to the gas. Its products lie where the path ended, which may be far above their lowest places. So the molecule may decompose nearly as fast as it crosses that top.", "Its molecules also rest on the face by a fully bonded N, O or S. Scissions at that atom weren't searched, so the layer may go far sooner than this."]}}, "loss_by_H₂": {"equation": "C₅H₁₃O₂Si* + H₂ → C₅H₁₄O₂Si + H*", "doubts": ["An estimate of a top's vibrations is raised by 0.07 eV at 500 K, which is the median excess of the calculated ones in like losses.", "Some of these results are doubtful; see the notes after them."], "reaction_energy_with_the_by_product_in_the_gas_eV": {"r²SCAN+rVV10": 1.07, "rev-vdW-DF2": 1.0, "optB88-vdW": 1.25, "spread": "0.25 eV (23%)"}, "vibrations": "calculated and estimated", "log10_rate_per_molecule_per_second": {"r²SCAN+rVV10": [-6.3, -3.9, -2.4], "rev-vdW-DF2": [-6.1, -3.8, -2.3], "optB88-vdW": [-6.0, -3.7, -2.2], "spread": [0.3, 0.2, 0.2]}, "notes_on_the_results": {"doubts": ["Its top has no imaginary vibration among the atoms that were moved, so it's very flat, or needs more of the face to move.", "Its saddle is very loose, or another motion's.", "A path with a saddle 1.15 eV lower was passed over, for its poorer product or its other stages.", "The layer is crowded, in that its weakest molecule gains 1.0 eV less than a lone one in r²SCAN+rVV10. Any one molecule's loss can relieve that, so a fast loss may only thin the layer."]}}, "notes_on_the_results": {"doubts": ["A lone molecule's first product reacted further as DFT relaxed it, and the layer is of what it became. In a crowded layer that might not happen.", "The program warned of the cell with 4 molecules (density in vacuum)."]}}, "ZrO₂": {"form": "a layer of SiC₅H₁₃O₂ from Si(nPr)(OMe)₃, held by Si–O and O–Zr bonds, in place of some of the face's H (Si(nPr)(OMe)₃ + H* → SiC₅H₁₃O₂* + CH₄O)", "doubts": ["Some of these results are doubtful; see the notes after them."], "molecules_in_the_cell": 3, "molecules_per_nm2": 2.3, "height_Å": 5.3, "bonds_to_the_face": {"Si–O": {"for_each_molecule": 1.7, "mean_Å": 1.73}, "O–Zr": {"for_each_molecule": 2.0, "mean_Å": 2.33}}, "share_of_the_face_hidden_from_above": 0.91, "widest_opening_from_above_Å": 1.0, "widest_opening_with_one_missing_Å": 5.6, "face's_protons_left_in_the_cell": {"O–H": 3}, "energy_of_adding_the_first_eV": {"r²SCAN+rVV10": -1.74, "rev-vdW-DF2": -1.49, "optB88-vdW": -1.65, "HSE06-D3(BJ)": -2.06, "ωB97M-V": -1.89, "spread": "0.57 eV (33%)"}, "notes_on_the_results": {"doubts": ["Its first molecule's energy is -1.74 eV in r²SCAN+rVV10, where the separate calculation of its reactions on the clean face gave -1.12, at another site or in another pose or cell."]}}}, "precursor_on_a_full_layer": {"Mo(110)": {"note": "These take the layer as given, though r²SCAN+rVV10 doesn't show it to stay at 250 or 400 or 550 °C.", "cell": "1.54 nm², with 163 atoms in the slab and its layer, 2×2 k-points and a cutoff of 540 eV", "doubts": ["Some of these results are doubtful; see the notes after them."], "not_searched": ["The products of scission of its Mo–O bond didn't keep their bonds as DFT relaxed them."], "whole_molecule": {"held_by": "the charge that it has traded with the surface, with no bond or hydrogen bond, going by distances", "shortest_distances_Å": {"its Mo to an inhibitor's H": 3.06}, "height_of_its_Mo_above_the_undisturbed_layer's_highest_heavy_atom_Å": 0.1, "bader_charge_of_the_bound_molecule_e": -0.6, "binding_energy_eV": {"r²SCAN+rVV10": -1.1, "rev-vdW-DF2": -0.94, "optB88-vdW": -1.18, "spread": "0.24 eV (22%)"}, "vibrations": "estimated", "desorption": {"log10_prefactor_per_second_at_400_C": 16.4, "log10_rate_constant_per_second": {"r²SCAN+rVV10": [7.2, 9.3, 10.5], "rev-vdW-DF2": [8.8, 10.5, 11.6], "optB88-vdW": [6.4, 8.7, 10.1], "spread": [2.4, 1.8, 1.5]}}}, "notes_on_the_results": {"doubts": ["The whole precursor binds more strongly once it has entered between the inhibitors, which is listed as a reaction.", "The bound precursor is partly or wholly an ion, with no bond to the face or the layer. Such ions repel, so this binding holds only for about one to a cell, and doesn't show that they would fill the sites. No hybrid checked that transfer of charge, which semilocal functionals tend to overstate."]}}, "ZrO₂": {"cell": "1.33 nm², with 186 atoms in the slab and its layer, 1×1 k-points and a cutoff of 540 eV", "doubts": ["Some of these results are doubtful; see the notes after them."], "not_searched": ["The clean face's reaction O–H* + MoO₂Cl₂ → O–MoOCl₂(OH)* wasn't searched here.", "The clean face's reaction MoO₂Cl₂ → MoO₂Cl* + Cl* wasn't searched here."], "whole_molecule": {"held_by": "no bond or hydrogen bond, going by distances", "shortest_distances_Å": {"its Mo to an inhibitor's H": 3.21}, "height_of_its_Mo_above_the_undisturbed_layer's_highest_heavy_atom_Å": 0.8, "bader_charge_of_the_bound_molecule_e": -0.02, "binding_energy_eV": {"r²SCAN+rVV10": -0.37, "rev-vdW-DF2": -0.19, "optB88-vdW": -0.38, "HSE06-D3(BJ)": -0.5, "ωB97M-V": -0.42, "spread": "0.31 eV (84%)"}, "vibrations": "estimated", "desorption": {"log10_rate_constant_per_second": {"r²SCAN+rVV10": ["at once", "at once", "at once"], "rev-vdW-DF2": ["at once", "at once", "at once"], "optB88-vdW": ["at once", "at once", "at once"], "HSE06-D3(BJ)": [13.0, "at once", "at once"], "ωB97M-V": ["at once", "at once", "at once"]}}}, "fastest_reaction_by_r²SCAN+rVV10_at_400_C": {"equation": "O–H* + MoO₂Cl₂ → O–MoO₂Cl* + HCl", "doubts": ["Some of these results are doubtful; see the notes after them."], "sort": "exchange of its Cl with the face's O–H", "reaction_energy_with_the_by_product_in_the_gas_eV": {"r²SCAN+rVV10": -0.16, "rev-vdW-DF2": 0.16, "optB88-vdW": -0.04, "HSE06-D3(BJ)": -0.34, "ωB97M-V": -0.36, "spread": "0.52 eV (325%)"}, "desorption_barrier_of_the_by_product_eV": "The products lie under 0.1 eV higher apart than where the path ended, which may be a strained state.", "vibrations": "from the clean face and estimated", "notes_on_the_results": {"doubts": ["Its energy rises all the way to its products, with no transition state.", "Other bonds changed too, or an inhibitor was pushed up, and the energies include that."]}}, "notes_on_the_results": {"doubts": ["Other bonds changed too, or an inhibitor was pushed up, and the energies include that.", "D3's coefficients for Mo switch near these structures, by a step of about 0.14 eV for each such atom, so HSE06-D3(BJ)'s values are less sure."]}}}, "precursor_on_a_layer_with_one_molecule_missing": {"Mo(110)": {"note": "These take the layer as given, though r²SCAN+rVV10 doesn't show it to stay at 250 or 400 or 550 °C.", "cell": "1.54 nm², with 138 atoms in the slab and its layer, 2×2 k-points and a cutoff of 540 eV", "not_searched": ["No further reaction was searched, since in the learned potential the precursor reacts freely with the face itself."], "whole_molecule": {"held_by": "bonding of its Mo to the face's Mo, bonding of its O to the face's Mo and bonding of its Cl to the face's Mo", "shortest_distances_Å": {"its O to the face's Mo": 2.04, "its Mo to the face's Mo": 2.45}, "height_of_its_Mo_above_the_undisturbed_layer's_highest_heavy_atom_Å": -3.2, "bader_charge_of_the_bound_molecule_e": -2.03, "binding_energy_eV": {"r²SCAN+rVV10": -5.41, "rev-vdW-DF2": -4.88, "optB88-vdW": -4.97, "spread": "0.53 eV (10%)"}, "vibrations": "estimated", "desorption": {"log10_prefactor_per_second_at_400_C": 18.2, "log10_rate_constant_per_second": {"r²SCAN+rVV10": [-32.9, -21.5, -14.3], "rev-vdW-DF2": [-27.8, -17.5, -11.0], "optB88-vdW": [-28.6, -18.2, -11.6], "spread": [5.1, 4.0, 3.3]}}}, "fastest_reaction_by_r²SCAN+rVV10_at_400_C": {"equation": "MoO₂Cl₂ → MoO₂Cl* + Cl*", "doubts": ["Some of these results are doubtful; see the notes after them."], "sort": "scission of its Mo–Cl bond", "lengths_at_its_top_Å": {"Mo–Cl, parting": 3.04}, "reaction_energy_eV": {"r²SCAN+rVV10": -5.64, "rev-vdW-DF2": -5.07, "optB88-vdW": -5.12, "spread": "0.57 eV (10%)"}, "vibrations": "from the clean face and estimated", "log10_prefactor_per_second_at_400_C": 13.2, "notes_on_the_results": {"doubts": ["By r²SCAN+rVV10 at 400 °C its product mostly falls back, so its rate rests on the assumed further step, and would be higher if that is quicker, as when its parts move apart on the metal or one of them desorbs.", "Its saddle wasn't followed down to the reactants and the products."]}}}, "ZrO₂": {"cell": "1.33 nm², with 166 atoms in the slab and its layer, 1×1 k-points and a cutoff of 540 eV", "not_searched": ["The clean face's reaction O–H* + MoO₂Cl₂ → O–MoOCl₂(OH)* wasn't searched here.", "The clean face's reaction MoO₂Cl₂ → MoO₂Cl* + Cl* wasn't searched here."], "whole_molecule": {"held_by": "bonding of its Mo to the face's O, bonding of its O to the face's Zr and bonding of its Cl to the face's Zr", "shortest_distances_Å": {"its Cl to the face's Zr": 2.71, "its O to the face's Zr": 2.24, "its Mo to the face's O": 2.04}, "height_of_its_Mo_above_the_undisturbed_layer's_highest_heavy_atom_Å": -3.4, "bader_charge_of_the_bound_molecule_e": -0.26, "binding_energy_eV": {"r²SCAN+rVV10": -2.51, "rev-vdW-DF2": -2.08, "optB88-vdW": -2.33, "HSE06-D3(BJ)": -2.69, "ωB97M-V": -2.65, "spread": "0.61 eV (24%)"}, "vibrations": "estimated", "desorption": {"log10_prefactor_per_second_at_400_C": 18.7, "log10_rate_constant_per_second": {"r²SCAN+rVV10": [-4.9, 0.4, 3.7], "rev-vdW-DF2": [-0.7, 3.6, 6.4], "optB88-vdW": [-3.2, 1.7, 4.8], "HSE06-D3(BJ)": [-6.6, -1.0, 2.6], "ωB97M-V": [-6.2, -0.7, 2.8], "spread": [5.9, 4.6, 3.8]}}}, "fastest_reaction_by_r²SCAN+rVV10_at_400_C": {"equation": "O–H* + MoO₂Cl₂ → O–MoO₂Cl* + HCl", "doubts": ["Some of these results are doubtful; see the notes after them."], "sort": "exchange of its Cl with the face's O–H", "lengths_at_its_top_Å": {"O–H, parting": 1.02, "H–Cl, forming": 1.87, "Mo–O, forming": 1.92}, "reaction_energy_with_the_by_product_in_the_gas_eV": {"r²SCAN+rVV10": -1.9, "rev-vdW-DF2": -1.59, "optB88-vdW": -1.78, "HSE06-D3(BJ)": -2.01, "ωB97M-V": -1.95, "spread": "0.42 eV (22%)"}, "desorption_barrier_of_the_by_product_eV": {"r²SCAN+rVV10": 0.49, "rev-vdW-DF2": 0.45, "optB88-vdW": 0.51, "HSE06-D3(BJ)": 0.49, "ωB97M-V": 0.41, "spread": "0.10 eV (20%)"}, "vibrations": "from the clean face and estimated", "log10_prefactor_per_second_at_400_C": 13.2, "notes_on_the_results": {"doubts": ["Its saddle wasn't followed down to the reactants and the products."]}}, "other_reactions": [{"equation": "O–[C₅H₁₃O₂Si]* + MoO₂Cl₂ → O–MoO₂Cl* + [C₅H₁₃O₂Si]Cl*, where the inhibitor's group is in square brackets", "r²SCAN+rVV10": {"reaction_energy_eV": -1.43}, "notes_on_the_results": {"doubts": ["At 400 °C its product mostly falls back."]}}]}}, "comparison": {"about": "These are calculated steps on ideal slabs, and no forecast of whether or where a film grows, even where the methods agree. A rule that we built on such steps called 22 of 50 published cases of selective deposition rightly (44%), where always saying “no selectivity” gets 25. What follows comes from the same states as the rates above. The precursor's uptake is how often an empty site gains it for at least a second. Where the bound molecule stays that long, every collision is assumed to count, less any that a calculated saddle before that state turns back. Otherwise it's the collisions times the chance of its likeliest reaction that leaves its central atom there. It has a range where a product can fall back or carry that atom off, or where the whole molecule, if it ignored its neighbours, would fill most sites but leaves within a second, as the further step that uses that state up takes a second or no time. Where r²SCAN+rVV10 has a by-product leave within that second, its calculated exit is the further step, and gives no range. By our own criterion the inhibitor stays where a lone molecule takes the layer's form within 100 s at 100 Pa, and then can't return to the gas within a second. A form that loses an H to a metal, or an acidic one to a bare metallic nitride's N or a metal's adsorbed O (whose hop to the metal is assumed), stays instead unless it's over 0.2 eV uphill in free energy, with that H adsorbed or gone as H₂ at 0.1 Pa, and always where we lack the H's energy. The layer is then taken to be complete, unless heat removes one of its molecules, or takes one over the top of a scission on a metal (other than a β hydrogen's), within a second, which may only thin it, and the precursor then has no rate. Nor has it where a form that wouldn't last crosses such a top, or loses one of two fragments other than H, sooner than it returns to the gas. Otherwise, where no form stays the surface is taken to be clean, though a few molecules may still break there, and where only another form does, whose layer wasn't calculated, the precursor has no rate. A layer is full by our own cut-off on what a further molecule gains, and a missing molecule's site is as it was before the inhibitor came. Further bonds, cross-links and reactions of a molecule's leftover ligands are left out, and only a few sorts of loss were searched. A form that has given off a by-product is assumed not to return, though on a hydroxylated oxide it might, by taking a neighbouring OH's proton.", "the_inhibitor's_fate": {"Mo(110)": {"note": "These leave out a possible way of decomposing, which wasn't searched.", "r²SCAN+rVV10": ["thins or decomposes", "thins or decomposes", "thins or decomposes"], "rev-vdW-DF2": ["thins or decomposes", "thins or decomposes", "thins or decomposes"], "optB88-vdW": ["thins or decomposes", "thins or decomposes", "thins or decomposes"]}, "ZrO₂": {"note": "These leave out its decomposition, which has no calculated rate.", "r²SCAN+rVV10": ["stays unless it decomposes", "stays unless it decomposes", "stays unless it decomposes"], "rev-vdW-DF2": ["stays unless it decomposes", "stays unless it decomposes", "stays unless it decomposes"], "optB88-vdW": ["stays unless it decomposes", "stays unless it decomposes", "stays unless it decomposes"], "HSE06-D3(BJ)": ["stays unless it decomposes", "stays unless it decomposes", "stays unless it decomposes"], "ωB97M-V": ["stays unless it decomposes", "stays unless it decomposes", "stays unless it decomposes"]}}, "log10_of_the_precursor's_uptake_on_Mo(110)_over_that_on_ZrO₂": {"without the inhibitor": {"r²SCAN+rVV10": [0.0, 0.0, 0.0], "rev-vdW-DF2": [0.0, 0.0, 0.0], "optB88-vdW": [0.0, 0.0, 0.0], "spread": [0.0, 0.0, 0.0]}}, "at_400_C": {"the inhibitor": "By r²SCAN+rVV10, on Mo(110) the inhibitor thins or decomposes, and on ZrO₂ it stays unless it decomposes. On Mo(110) heat breaks up a better-held molecule of the layer in very roughly 10^-7 s (C₅H₁₃O₂Si* → C₃H₇* + C₂H₆O₂Si*, +0.3 eV), though its fragments may rejoin. What that leaves can differ from the calculated gap. On Mo(110) the layer is of what a lone molecule went on to become (Si(nPr)(OMe)₃ → SiC₅H₁₃O₂* + CH₂O* + ½ H₂) after scission of one of its C–H bonds, which might not happen in a crowd. On ZrO₂ no path was found for a loss by heat (C₅H₁₃O₂Si* + H* → C₃H₈ + C₂H₆O₂Si*), but its energy is only +0.7 eV, so heat may thin the layer. On ZrO₂ each of its molecules keeps a reactive group on its Si, whose further reactions are left out. On ZrO₂ no rate is given for the layer's loss by heat or H₂.", "without the inhibitor": "By r²SCAN+rVV10, on Mo(110) the precursor binds by 5.1 eV and stays, and is assumed to be taken up at every collision, which is an upper limit, as any barrier on its way in is left out. On Mo(110) its bound state already has a bond far longer than in the gas, and so is partly reacted. On ZrO₂ the precursor binds by 2.7 eV and stays, and is assumed to be taken up at every collision, which is an upper limit, as any barrier on its way in is left out. On ZrO₂ the face has to rearrange to reach its bound state. Its calculated uptake is within tenfold on the two by all 3 methods. It's over 1 s⁻¹ on both by all 3 methods."}}, "run_times": {"about": "Measured hours of all the calculations that this pair draws on, most of which other records share. A card is a GPU.", "programs": ["dft", "dft", "PET-MAD-S 1.6.0", "simple-dftd3 1.7"], "r²SCAN+rVV10": {"core_hours": 2254.14, "card_hours": 0.33}, "rev-vdW-DF2": {"core_hours": 233.03}, "optB88-vdW": {"core_hours": 212.39}, "HSE06-D3(BJ)": {"core_hours": 56.7, "card_hours": 0.17}, "ωB97M-V": {"core_hours": 274.54, "card_hours": 0.42}, "searches, and other runs": {"core_hours": 691.21, "card_hours": 0.36}}}